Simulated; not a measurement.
{"formula": "SrCeCuS4", "space_group": "P2_1/m", "property": "magnetic ground state among collinear orders", "method": {"name": "r²SCAN", "program": "dft", "known_error": "On compounds of Ce, Yb and the actinides in our tests, it told rightly whether a magnet has a net moment or is an antiferromagnet in 29 of 41, and gave moments to 30 of 43 that have no magnetic order. Its competing phases and elements may have used any of our builds. Put on one zero, their energies agreed within 0.13 meV per atom in nine of ten, but about one magnetic run in fifty ended in another state."}, "notes": ["The moments are spins alone, and a site's is that within a sphere whose radius is about 0.4 of its atom's shortest bond.", "The polarisation is averaged over about 0.1 eV.", "r²SCAN leaves the 4f electron of trivalent Ce at the Fermi level, which can make an insulator a metal. A partly filled 4f shell has several states in r²SCAN, and a calculation can end in one that is up to 0.1 eV per atom above the lowest."], "caution": "Some of these results are doubtful; see the notes after them.", "structure": {"cell": {"a": 6.793, "b": 5.611, "c": 8.334, "beta": 107.2}, "sites": [["Sr", "2e", 0.2294, 0.25, 0.4362], ["Ce", "2e", 0.233, 0.25, 0.9359], ["Cu", "2e", 0.742, 0.25, 0.8144], ["S", "2e", 0.922, 0.25, 0.0888], ["S", "2e", 0.9357, 0.25, 0.6356], ["S", "4f", 0.4845, 0.5159, 0.766]], "relaxed_in": "r²SCAN", "starting_structure": "a calculated one from the Alexandria database"}, "values": {"magnetic_order": "ferromagnetic", "kind_of_order_is_decided_in_this_method": false, "net_moment_μB_per_formula_unit": 0.17, "magnetisation_T": 0.013, "site_moments_μB": {"Ce": 0.23}, "spin_polarisation_at_fermi_level_percent": 0, "list_of_orders": [{"order": "parallel spins", "energy_meV_per_magnetic_atom": -4.5}, {"order": "spins opposed in half of the Ce–Ce pairs at 4.44 Å, all at 5.64 Å and half at 7.55 Å", "energy_meV_per_magnetic_atom": -4.5}, {"order": "spins opposed in none of the Ce–Ce pairs at 4.44 Å, none at 5.64 Å and all at 7.55 Å", "energy_meV_per_magnetic_atom": -4.2}, {"order": "parallel spins (0.4 μB on only half of the Ce)", "energy_meV_per_magnetic_atom": -3.4}, {"order": "no moments", "energy_meV_per_magnetic_atom": 0}]}, "ground_state": {"method": "r²SCAN", "program": "dft", "energy_above_hull_meV_per_atom": 24}, "notes_on_the_results": {"notes": ["By their coarse meshes of k-points, the list's energies can be several meV off.", "The magnetic order is undecided, since the lowest states are too close to rank with confidence. The values are for one of them. The pairs that S bridges at over 140° are Ce–S–Ce at 5.61 Å (140°). DFT often gives a metal weak moments that the real one lacks, so this one's may not be real.", "This is the lowest state found from 12 collinear starts. The list's distances and energies, per Ce, are from rougher runs with fewer k-points, on the structure relaxed from parallel spins. With the two compared states relaxed and with the full k-points, the best other state (spins opposed in none of the pairs at 4.44 Å, none at 5.64 Å and all at 7.55 Å) lies within 0.1 meV per Ce of it."]}}